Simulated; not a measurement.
{"formula": "La(SeO3)F", "space_group": "P2_1/c", "property": "elastic stiffness", "method": {"name": "r²SCAN, from the stresses under strains of about 1% with the atoms relaxed, at 0 K", "program": "dft", "known_error": "In our tests of r²SCAN on semiconductors and insulators without moments, the bulk modulus was typically 6% from the measured one (167 crystals), and the shear modulus 4%, mostly too high (57)."}, "notes": ["The constants are the independent ones, in Voigt's notation, with x along a and y in the plane of a and b.", "The first three moduli are a polycrystal's, as Hill's means of Reuss's and Voigt's bounds, and they give the sound speeds and the Debye temperature. The hydrostatic bulk modulus is a single crystal's, in the limit of zero pressure. The minimum conductivity is Cahill's estimate of what vibrations alone would carry in the same solid fully disordered, at high temperature, and isn't the crystal's.", "An elastically stable crystal can still have unstable vibrations.", "The remaining notes are on the crystal's structure and ground state.", "The gap in r²SCAN is typically 20 to 30% too narrow, by our tests."], "caution": "The crystal's structure or ground state is in some doubt; see the notes after the results.", "values": {"bulk_modulus_GPa": 63.4, "shear_modulus_GPa": 26.1, "young_modulus_GPa": 68.8, "poisson_ratio": 0.32, "elastically_stable": true, "elastic_constants_GPa": {"C11": 94.8, "C12": 38.0, "C13": 46.5, "C22": 123, "C23": 40.7, "C33": 113, "C44": 34.0, "C55": 24.6, "C66": 14.1, "C15": -3.6, "C25": -10.3, "C35": -7.4, "C46": -5.1}, "density_g_per_cm3": 5.19, "hydrostatic_bulk_modulus_GPa": 62.2, "bulk_modulus_bounds_GPa": [62.2, 64.6], "shear_modulus_bounds_GPa": [23.9, 28.3], "universal_anisotropy_index": 0.95, "bulk_over_shear_modulus": 2.43, "young_moduli_along_x_y_z_GPa": [71.5, 100, 85.4], "linear_compressibilities_along_x_y_z_per_TPa": [6.43, 4.96, 4.7], "longitudinal_sound_speed_km_per_s": 4.35, "transverse_sound_speed_km_per_s": 2.24, "mean_sound_speed_km_per_s": 2.51, "debye_temperature_K": 302, "minimum_lattice_thermal_conductivity_W_per_m_K": 0.8}, "structure": {"cell": {"a": 18.162, "b": 7.155, "c": 8.483, "beta": 96.87}, "sites": [["La", "4e", 0.046, 0.1736, 0.2004], ["La", "4e", 0.1535, 0.6689, 0.1188], ["La", "4e", 0.4506, 0.6804, 0.1865], ["Se", "4e", 0.196, 0.1744, 0.9765], ["Se", "4e", 0.3024, 0.5962, 0.9082], ["Se", "4e", 0.4004, 0.1792, 0.0212], ["O", "4e", 0.1358, 0.141, 0.4736], ["O", "4e", 0.1532, 0.0184, 0.0892], ["O", "4e", 0.1691, 0.1106, 0.7879], ["O", "4e", 0.2298, 0.7466, 0.8769], ["O", "4e", 0.3026, 0.5696, 0.1068], ["O", "4e", 0.3791, 0.735, 0.9124], ["O", "4e", 0.4225, 0.034, 0.1789], ["O", "4e", 0.4401, 0.0879, 0.8688], ["O", "4e", 0.4665, 0.1493, 0.5649], ["F", "4e", 0.0028, 0.648, 0.5818], ["F", "4e", 0.0361, 0.5051, 0.1506], ["F", "4e", 0.0848, 0.7101, 0.8465]], "relaxed_in": "r²SCAN", "starting_structure": "a calculated one from the Materials Project"}, "ground_state": {"method": "r²SCAN", "program": "dft", "energy_above_hull_meV_per_atom": 4, "magnetic_order": "none"}, "notes_on_the_results": {"notes": ["The remaining notes are on the crystal's structure and ground state.", "Learned potentials relaxed some other structures of this formula and put them higher, and DFT didn't calculate them, so one may still be lower."]}, "run_times": {"this_property": ["r²SCAN relaxation in a fixed cell for the elastic constants, 9 runs (72 atoms, 18 k-points): from 61 s (3 steps) to 2.8 min (7 steps) on 16 vCPUs, summing to 18 min."]}}